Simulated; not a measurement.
{"material": "amorphous Si₂₃As₁₇Te₆₀", "family": "selector and phase-change alloys", "design": {"base": "Te", "second": "Si", "second_percent": 23, "third": "As", "third_percent": 17, "fourth": null, "fourth_percent": 0}, "nominal_atomic_percent": {"As": 17.0, "Si": 23.0, "Te": 60.0}, "method": "One cell of this glass, which learned potentials quenched from the melt and DFT then relaxed. One cell's values scatter about the glass's. The melts were cooled under a load, which was chosen to bring six trial glasses near their measured densities. So fast a quench leaves more disorder than a real glass has, and the composition may really crystallise or unmix. VASP then calculated the cells in r²SCAN+rVV10 at one k-point, without spin. A cell counts as relaxed if no force is over 0.15 eV/Å. A learned potential proposes how the ions follow a strain or a field, and directions in which it slides are pinned. That can leave one cell's modulus a fifth too high. The moduli are Voigt's averages, an upper bound. Neighbours are counted within 0.4 Å of the sum of their covalent radii but not across four-membered rings, and their means are over the atoms. The mean bond length averages each kind of bond's median. The formation energy is from the elements' crystals and molecules, whose runs had their own cutoff and k-meshes, with no correction. The electrons' responses are plain r²SCAN's. The spectrum is of independent electrons on a finer mesh, with the empty bands raised by HSE06's shift. Tauc's line is fitted where α is 100,000 to 400,000 per cm. The index is at 1550 nm, from that spectrum alone. The index leaves out the defects' absorption, below the Tauc gap or under 0.25 eV in r²SCAN. A nearly gapless cell's index can be a fifth from the others'.", "check_against_measurements": {"summary": "Against measurements on chalcogenide films and glasses, this method's mean error, and its root-mean-square error in a change, were: density 3% low and 4% (32 cases, and 1 with no value); Young's modulus 14% low and 20% (32 cases); index 7% high and 11% (18 cases); dielectric constant κ 4% high and 24% (8 cases, and 2 with no value); Tauc gap 22% low and 29% (27 cases). Over amorphous materials of all sorts, they were 1% high and 2% for 50 bond lengths, and 1% high and 13% for 53 coordination numbers. Between like materials the Tauc gap did no better than predicting no change. There were too few cases to judge dielectric constant κ. No formation energy or thermal conductivity was compared.", "properties": {"density": {"bar": "met", "least_change_taken_as_resolved": "10%"}, "Young's modulus": {"bar": "missed, with an error in a change of 20%, against a bar of 13% and 44% for predicting no change", "least_change_taken_as_resolved": "22%"}, "refractive index": {"bar": "missed, with an error in a change of 11%, against a bar of 3.5% and 22% for predicting no change", "least_change_taken_as_resolved": "13%"}, "mean bond length": {"bar": "missed, with an error in a change of 2.7% among films, against a bar of 2% and 22% for predicting no change", "least_change_taken_as_resolved": "4%"}, "mean coordination number": {"bar": "missed, with an error in a change of 13% (15% among films), against a bar of 10% and 69% for predicting no change", "least_change_taken_as_resolved": "17%"}}, "failed": {"Tauc gap, between like materials": "an error in a change of 29%, against a bar of 9% and 24% for predicting no change"}}, "atoms_in_the_cell": {"As": 18, "Si": 24, "Te": 62}, "density_g_per_cm3": 4.683, "youngs_modulus_gpa": 19.906, "mean_coordination": 2.673, "mean_bond_length_angstrom": 2.561, "formation_energy_ev_per_atom": 0.04, "bulk_modulus_gpa": 14.136, "shear_modulus_gpa": 7.866, "failures": [], "structure_from_the_learned_potential": {"cubic_cell_side_angstrom": 15.157, "positions_angstrom": {"As": [[14.49, 13.138, 0.21], [7.464, 0.927, 0.746], [13.18, 0.615, 2.698], [2.724, 8.223, 2.641], [6.787, 13.187, 11.503], [10.009, 8.713, 9.731], [8.071, 10.108, 0.515], [12.048, 6.671, 13.874], [4.528, 10.97, 4.594], [5.236, 12.569, 1.4], [1.664, 10.341, 1.887], [12.164, 7.534, 9.552], [4.225, 0.54, 6.406], [7.68, 3.4, 0.594], [3.352, 4.438, 10.457], [6.592, 10.852, 8.198], [12.488, 15.03, 8.295], [5.002, 8.93, 3.37]], "Si": [[9.533, 8.426, 12.038], [5.749, 3.645, 1.985], [10.897, 3.017, 6.988], [7.683, 11.233, 10.355], [6.42, 3.38, 13.732], [13.545, 6.272, 1.688], [5.481, 1.308, 8.235], [9.677, 6.423, 6.813], [3.904, 4.182, 0.644], [4.997, 3.584, 5.114], [0.038, 7.997, 11.772], [14.576, 14.251, 13.208], [2.362, 2.517, 9.332], [11.418, 0.099, 1.173], [3.349, 11.883, 2.719], [14.798, 0.242, 0.977], [2.393, 1.964, 7.0], [6.264, 13.095, 7.386], [14.05, 1.638, 8.084], [10.926, 8.153, 0.172], [6.347, 12.093, 3.503], [2.731, 6.563, 9.589], [1.946, 8.283, 6.67], [8.724, 0.543, 13.907]], "Te": [[1.268, 13.341, 11.795], [10.78, 10.021, 13.583], [7.678, 1.96, 12.086], [10.185, 11.361, 10.076], [8.01, 7.903, 5.632], [7.085, 9.129, 11.776], [4.228, 7.394, 6.07], [4.509, 6.508, 14.93], [5.964, 5.463, 3.713], [14.69, 9.219, 13.978], [14.572, 5.558, 11.479], [2.512, 3.864, 5.363], [8.704, 10.334, 6.712], [2.222, 13.893, 3.742], [0.554, 12.079, 6.491], [9.573, 2.976, 9.14], [7.522, 14.997, 8.532], [9.815, 6.011, 12.685], [1.758, 4.46, 12.504], [0.793, 6.492, 8.0], [13.985, 5.12, 3.91], [13.481, 10.404, 6.888], [8.721, 13.245, 13.345], [0.742, 8.471, 4.488], [9.646, 4.418, 5.292], [4.097, 2.416, 14.007], [13.81, 9.465, 10.222], [5.365, 9.999, 0.789], [12.014, 7.463, 6.849], [4.149, 1.015, 10.348], [14.862, 1.519, 13.951], [1.636, 4.235, 1.689], [11.951, 4.74, 0.499], [2.089, 10.3, 8.17], [11.915, 12.814, 0.708], [3.388, 13.809, 13.529], [4.905, 11.712, 12.623], [12.027, 11.431, 4.766], [8.561, 11.024, 2.931], [6.065, 3.643, 7.442], [11.539, 0.678, 10.64], [5.505, 1.66, 3.523], [12.749, 13.481, 11.662], [11.09, 1.387, 14.165], [12.24, 3.053, 3.34], [0.102, 1.878, 10.271], [8.574, 7.564, 0.909], [0.538, 6.551, 0.36], [3.753, 13.369, 7.499], [9.039, 5.778, 9.164], [0.338, 0.716, 6.246], [10.987, 0.608, 6.292], [14.305, 12.796, 3.955], [13.17, 3.938, 7.505], [6.085, 5.7, 12.785], [9.314, 0.413, 2.535], [12.503, 8.581, 2.091], [2.513, 8.284, 11.423], [7.239, 13.786, 5.146], [2.032, 0.598, 1.699], [4.942, 7.482, 8.724], [2.164, 10.085, 14.48]]}}, "structure_relaxed_by_dft": {"cubic_cell_side_angstrom": 15.215, "positions_angstrom": {"As": [[14.401, 13.137, 0.19], [7.453, 0.916, 0.727], [13.178, 0.62, 2.745], [2.793, 8.254, 2.442], [6.831, 13.189, 11.562], [10.083, 8.72, 9.791], [8.058, 10.153, 0.512], [12.138, 6.773, 13.926], [4.563, 10.96, 4.693], [5.209, 12.591, 1.485], [1.631, 10.43, 2.024], [12.243, 7.529, 9.682], [4.207, 0.538, 6.448], [7.685, 3.394, 0.56], [3.354, 4.477, 10.51], [6.646, 10.893, 8.21], [12.524, 15.131, 8.355], [5.021, 8.933, 3.438]], "Si": [[9.576, 8.465, 12.111], [5.752, 3.668, 1.952], [10.916, 3.143, 7.069], [7.741, 11.264, 10.368], [6.423, 3.365, 13.752], [13.639, 6.297, 1.706], [5.475, 1.329, 8.263], [9.774, 6.558, 6.836], [3.909, 4.228, 0.628], [4.967, 3.568, 5.114], [0.023, 8.027, 11.963], [14.658, 14.312, 13.282], [2.336, 2.566, 9.391], [11.414, 0.165, 1.168], [3.343, 11.929, 2.863], [14.73, 0.181, 0.968], [2.373, 1.95, 7.073], [6.261, 13.145, 7.421], [14.086, 1.693, 8.125], [10.945, 8.18, 0.19], [6.376, 12.089, 3.56], [2.714, 6.645, 9.73], [2.041, 8.13, 6.584], [8.743, 0.553, 13.964]], "Te": [[1.391, 13.552, 11.869], [10.748, 10.087, 13.7], [7.622, 1.865, 12.114], [10.261, 11.393, 10.161], [8.238, 8.101, 5.519], [7.13, 9.115, 11.719], [4.383, 7.263, 6.198], [4.614, 6.541, 14.985], [5.947, 5.464, 3.717], [14.705, 9.181, 14.22], [14.634, 5.593, 11.608], [2.467, 3.783, 5.343], [8.816, 10.451, 6.787], [2.341, 14.085, 3.733], [0.809, 11.927, 5.711], [9.557, 3.145, 9.203], [7.51, 15.062, 8.594], [9.884, 6.046, 12.787], [1.782, 4.485, 12.59], [0.847, 6.453, 8.053], [14.068, 5.084, 3.914], [14.13, 10.243, 6.816], [8.808, 13.309, 13.355], [0.889, 8.09, 4.344], [9.729, 4.533, 5.319], [4.077, 2.447, 14.044], [13.832, 9.468, 10.4], [5.392, 10.025, 0.88], [12.133, 7.548, 6.978], [4.144, 1.06, 10.395], [14.832, 1.529, 14.033], [1.699, 4.286, 1.77], [12.085, 4.759, 0.443], [2.014, 10.246, 7.911], [11.778, 12.967, 0.561], [3.522, 13.682, 13.686], [5.055, 11.6, 12.682], [12.131, 11.216, 5.009], [8.619, 11.144, 2.9], [6.094, 3.638, 7.415], [11.567, 0.671, 10.714], [5.487, 1.683, 3.488], [12.837, 13.584, 11.675], [11.058, 1.522, 14.244], [12.245, 3.111, 3.233], [0.076, 1.94, 10.325], [8.555, 7.608, 0.884], [0.614, 6.621, 0.423], [3.736, 13.401, 7.506], [9.023, 5.941, 9.203], [0.321, 0.674, 6.354], [10.964, 0.707, 6.418], [14.043, 12.721, 3.75], [13.222, 4.003, 7.561], [6.147, 5.676, 12.786], [9.288, 0.449, 2.53], [12.487, 8.552, 2.174], [2.477, 8.389, 11.572], [7.217, 13.85, 5.173], [1.978, 0.391, 1.449], [4.916, 7.629, 8.868], [1.845, 10.743, 14.622]]}}, "run_times": ["melt and quench on a learned NEP in LAMMPS, and an anneal on PET-MAD-S 1.6, 6 runs (96 to 104 atoms): 950 to 1,128 s each on 4 vCPUs (AMD EPYC).", "r²SCAN+rVV10 relaxation in VASP, 6 runs (96 to 104 atoms): 577 to 1,228 s each on 16 vCPUs (AMD EPYC, Intel Xeon).", "a step, with no result, 4 runs: 201 to 9,457 s each on 16 vCPUs (AMD EPYC).", "r²SCAN+rVV10 elastic constants in VASP, 6 runs (96 to 104 atoms): 815 to 1,441 s each on 16 vCPUs (AMD EPYC, Intel Xeon).", "HSE06 levels in VASP, 4 runs (96 to 104 atoms): 141 to 265 s each on 16 vCPUs (AMD EPYC, Intel Xeon).", "r²SCAN optical spectrum in VASP, 4 runs (96 to 104 atoms): 515 to 1,020 s each on 16 vCPUs (AMD EPYC, Intel Xeon)."]}